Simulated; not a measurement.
{"subject": "Diffusion of one V adatom on bare NiAl(110)", "series": ["Adatoms on bare NiAl(110), in which the adatom changes", "V adatoms on bare faces of compounds and semiconductors, in which the substrate changes"], "substrate": "The cell has Al₃₂Ni₃₂ and one adatom, in 11.43 × 9.90 Å at 125°, and is 21.6 Å high. The slab was cut from the bulk crystal, with 4 atomic layers. The lowest 2 are held at the bulk's places. Its lattice constants are r²SCAN+rVV10's. The clean slab was relaxed in each semilocal method, also from one random shake, which found nothing lower by over 0.02 eV.", "method": {"r²SCAN+rVV10": "Plane-wave PAW in the DFT code, with a cutoff of 510 eV (the middle of a smooth one), 3 × 3 k-points centred on Γ, Gaussian smearing of 0.15 eV extrapolated to zero, and a dipole correction. Spin is collinear, with a free moment. Each site and saddle is converged to 0.03 eV/Å on DFT's own forces, and each saddle's DFT curvature along its path is negative or nearly zero, unless a doubt says otherwise. Forces had an SCF tolerance of 1e-6 eV an atom, which is looser than the default. Each energy had the default, and the program's search for lower electronic states.", "rev-vdW-DF2": "Converged in the same way in the same cell, with a cutoff of 420 eV. Its points began at r²SCAN+rVV10's, and it had no search of its own for other sites or paths.", "RPBE": "Converged in the same way in the same cell, with a cutoff of 420 eV. Its points began at r²SCAN+rVV10's, and it had no search of its own for other sites or paths.", "search": "The learned potential PET-OMat-S v1.0.0, corrected to this case's 21 r²SCAN+rVV10 points, proposed the structures. From 5 unlike places it found 2 sites and traced 2 paths between sites. Exchange with the surface's atoms isn't covered. Every energy here is DFT's, but which sites a saddle joins, and the stability of each point in other directions, rest on that corrected potential.", "left_out": "The energies have no zero-point or thermal part, and no spin–orbit coupling. The cell is neutral, and the surface has no defects but those named."}, "known_errors": ["Against 87 measured barriers on flat faces, mostly of metals, r²SCAN+rVV10's median error is 26% (0.08 eV), more often too high than too low, which misses our mark of 20%. Between cases that share an adatom or a substrate and differ by over 0.1 eV, it has the right order in 169 of 186 pairs, with a mean error of 47% of the mean difference. The measurements have errors too, and those of different laboratories sometimes differ severalfold. Only 9 of them aren't on metals (Ge(001), Si(001), TiO2(110), graphene), and there the median error is 31% (0.09 eV), or 26% in PBEsol.", "Against 26 measured adsorption energies of metal atoms, nearly all on metals, r²SCAN+rVV10's median error is 26% (0.53 eV; always guessing the measured median gives 15%), and it binds too strongly in 21. That misses our mark of 10%.", "A harder search from other starts, begun on another potential, was made for 19 random cases of this sort (4 slower ones, on the less symmetric faces above all, had not ended, and may do worse). It changed 1 of 18 barriers by over 0.03 eV (+0.12 eV), and 3 more had a value in only one of the searches. Rearranged structures are only met by chance, and it met one over 0.1 eV below the usual search's lowest in 4 of those cases. In one its lowest site was 0.1 eV (3%) lower.", "Thicker or wider slabs of this sort weren't tried with an adatom."], "meanings": "An adsorption energy is from the clean slab and the free atom, and is negative where the atom binds. A barrier for hopping is the highest saddle on the lowest route that was found from the adatom's lowest site to a copy of it, less that site's energy. A structure counts as rearranged, and not as a site, if an atom of the slab has left its place, or if the adatom lies over 2 Å below where it would touch the slab from above (by covalent radii).", "energies_eV": {"barrier for hopping, in the easiest direction": {"r²SCAN+rVV10": 0.325, "rev-vdW-DF2": 0.364, "RPBE": 0.308}, "barrier for hopping, in any other direction": {"r²SCAN+rVV10": 0.54, "rev-vdW-DF2": 0.508, "RPBE": 0.416}, "adsorption energy": {"r²SCAN+rVV10": -3.356, "rev-vdW-DF2": -3.474, "RPBE": -2.971}}, "agreement_between_methods": ["The barrier for hopping spans 0.056 eV among these 3 methods, or 17% of their mean size.", "The adsorption energy spans 0.503 eV among these 3 methods, or 15% of their mean size.", "They agree on the sign of each energy that more than one of them gives."], "rates_per_second": {"about": "At 25, 100, 250 and 400 °C, for crossing one copy of that saddle from the site that its barrier counts from, by transition-state theory with no tunnelling or recrossing. Every method takes r²SCAN+rVV10's prefactors, which treat the adatom alone, on a held slab, as a quantum harmonic oscillator. The prefactors haven't been checked against measurements, and an error of 0.1 eV in a barrier changes a rate 49-fold at 25 °C and 5.6-fold at 400 °C.", "hopping, in the easiest direction": {"prefactor": "3.8e12, 3.8e12, 3.8e12, 3.8e12 (from vibrations of 2.9, 3.3 and 5.7 THz at the site, and 2.5 and 5.8 THz across the saddle)", "r²SCAN+rVV10": "1.2e7, 1.6e8, 2.8e9, 1.4e10", "rev-vdW-DF2": "2.7e6, 4.6e7, 1.2e9, 7.1e9", "RPBE": "2.4e7, 2.6e8, 4.1e9, 1.9e10", "fastest_over_slowest": "8.8, 5.7, 3.5, 2.6"}, "hopping, in any other direction": {"prefactor": "2.4e12, 2.4e12, 2.4e12, 2.4e12 (from vibrations of 2.9, 3.3 and 5.7 THz at the site, and 3.9 and 5.8 THz across the saddle)", "r²SCAN+rVV10": "1.8e3, 1.2e5, 1.5e7, 2.2e8", "rev-vdW-DF2": "6.2e3, 3.3e5, 3.1e7, 3.8e8", "RPBE": "2.2e5, 5.8e6, 2.4e8, 1.8e9", "fastest_over_slowest": "1.2e2, 47, 16, 8.5"}}, "routes_in_r²SCAN+rVV10": {"barrier for hopping, in the easiest direction": "The route runs along [001]. On the corrected potential the route has 1 move, of 2.9 Å, and advances by (2.9, 0.0) Å.", "barrier for hopping, in any other direction": "The route runs across [001]. On the corrected potential the route has 2 moves, of 2.5 and 2.5 Å, and advances by (0.0, -4.0) Å."}, "sites_and_saddles_in_r²SCAN+rVV10": {"lowest site": {"nearest_neighbours_A": "1 Ni at 2.37, 1 Ni at 2.38, 1 Al at 2.73, 1 Al at 2.74", "height_over_the_clean_slab's_outermost_atom_A": 1.73, "most_displaced_atom_of_the_slab": "Ni, by 0.09 Å", "adatom's_Bader_charge_e": 0.58, "adatom's_Hirshfeld_moment_muB": 2.87, "cell's_moment_muB": 2.91, "change_in_the_work_function_eV": -0.93, "atoms_around_the_adatom_A": "V 0.00 0.00 0.00; Ni 1.49 0.01 -1.85; Ni -1.49 0.01 -1.85; Al 0.00 -2.07 -1.78; Al 0.00 2.09 -1.78; Al 0.00 0.01 -3.80; Al 2.86 -2.02 -1.72; Al -2.86 -2.02 -1.72; Al 2.86 2.03 -1.72; Al -2.86 2.03 -1.72"}, "saddle of the hop in the easiest direction": {"energy_over_the_lowest_site_eV": 0.325, "nearest_neighbours_A": "1 Ni at 2.27", "height_over_the_clean_slab's_outermost_atom_A": 1.88, "most_displaced_atom_of_the_slab": "Ni, by 0.12 Å", "adatom's_Bader_charge_e": 0.56, "adatom's_Hirshfeld_moment_muB": 3.25, "cell's_moment_muB": 3.34, "change_in_the_work_function_eV": -1.04, "adatom's_rough_share_of_the_motion_along_the_path": 0.91, "atoms_around_the_adatom_A": "V 0.00 0.00 0.00; Ni 0.00 -0.74 -2.14; Al -1.44 1.40 -1.90; Al 1.44 1.40 -1.90; Ni -2.80 -0.65 -2.03; Ni 2.80 -0.65 -2.03; Al -1.43 -2.70 -1.87; Al 1.43 -2.70 -1.87; Ni 0.00 3.40 -2.04"}, "saddle of the hop in another direction": {"energy_over_the_lowest_site_eV": 0.54, "nearest_neighbours_A": "2 Al at 2.53, 2 Ni at 2.78", "height_over_the_clean_slab's_outermost_atom_A": 1.87, "most_displaced_atom_of_the_slab": "Al, by 0.18 Å", "adatom's_Bader_charge_e": 0.32, "adatom's_Hirshfeld_moment_muB": 3.4, "cell's_moment_muB": 3.44, "change_in_the_work_function_eV": -1.0, "adatom's_rough_share_of_the_motion_along_the_path": 0.97, "atoms_around_the_adatom_A": "V 0.00 0.00 0.00; Al -1.54 0.00 -2.00; Al 1.54 0.00 -2.00; Ni 0.00 -1.96 -1.97; Ni 0.00 1.97 -1.97; Ni 0.00 0.00 -4.01; Ni -2.91 -2.04 -2.05; Ni 2.91 -2.04 -2.05; Ni -2.91 2.04 -2.05; Ni 2.91 2.04 -2.05"}}, "clean_surface": {"work_function_eV": {"r²SCAN+rVV10": 4.87, "rev-vdW-DF2": 4.87, "RPBE": 4.61}, "top_layer's_d_band_centre_from_the_Fermi_level_eV": {"r²SCAN+rVV10": {"Ni": -1.64}}}, "free_atom": {"moment_muB": {"r²SCAN+rVV10": 5.0, "rev-vdW-DF2": 5.0, "RPBE": 5.0}, "has_fractional_occupations_in": ["rev-vdW-DF2"], "note": "Each is that method's lowest state, while the real atom has 3 unpaired electrons (by ASE's table)."}, "run_times": ["r²SCAN+rVV10 relaxation of a clean slab (64 atoms): 407 s on 16 vCPUs (AMD EPYC).", "search for sites and paths on the learned potential PET-OMat-S v1.0.0 (65 atoms): 47 s on 8 vCPUs (Intel Xeon).", "r²SCAN+rVV10 single points that steer the search in the DFT code, 4 runs (65 atoms): 14 to 16 s each on one H100.", "search for sites and paths on the learned potential PET-OMat-S v1.0.0, corrected to the DFT points so far, 3 runs (65 atoms): 72 to 165 s each on 8 vCPUs (AMD EPYC, Intel Xeon).", "r²SCAN+rVV10 points that settle a minimum, and its search for lower states, in the DFT code, 2 runs (65 atoms): 52 to 57 s each on one H100.", "r²SCAN+rVV10 points that settle a saddle, and its search for lower states, in the DFT code, 2 runs (65 atoms): 48 to 136 s each on one H100.", "r²SCAN+rVV10 single point of a clean slab, with the search for lower states, in the DFT code (64 atoms): 502 s on 16 vCPUs (AMD EPYC).", "r²SCAN+rVV10 states of a free atom in the DFT code (1 atoms): 96 s on 8 vCPUs (AMD EPYC).", "r²SCAN+rVV10 single points for the adatom's vibrations in the DFT code, 3 runs (65 atoms): 40 to 52 s each on one H100.", "rev-vdW-DF2 relaxation of a clean slab, 2 runs (64 atoms): 36 to 160 s each on 16 vCPUs (AMD EPYC).", "rev-vdW-DF2 single point of a clean slab, with the search for lower states, in the DFT code (64 atoms): 246 s on 16 vCPUs (Intel Xeon).", "rev-vdW-DF2 states of a free atom in the DFT code (1 atoms): 48 s on 8 vCPUs (AMD EPYC).", "rev-vdW-DF2 points that settle a minimum, and its search for lower states, in the DFT code (65 atoms): 28 s on one H100.", "rev-vdW-DF2 points that settle a saddle, and its search for lower states, in the DFT code, 2 runs (65 atoms): 45 to 47 s each on one H100.", "RPBE relaxation of a clean slab, 2 runs (64 atoms): 27 to 177 s each on 16 vCPUs (AMD EPYC).", "RPBE single point of a clean slab, with the search for lower states, in the DFT code (64 atoms): 148 s on 16 vCPUs (AMD EPYC).", "RPBE states of a free atom in the DFT code (1 atoms): 31 s on 8 vCPUs (AMD EPYC).", "RPBE points that settle a minimum, and its search for lower states, in the DFT code (65 atoms): 35 s on one H100.", "RPBE points that settle a saddle, and its search for lower states, in the DFT code, 2 runs (65 atoms): 38 to 49 s each on one H100."]}